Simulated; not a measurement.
{"formula": "C11H9F3N4O2", "space_group": "P-1", "property": "Bader charges", "method": {"name": "r²SCAN+rVV10, with Bader's analysis of the density", "program": "our DFT code", "known_error": "In our tests on over 100 crystals, our DFT code's and VASP's mean charges of an element differed by 0.01 e in the median, and by about 0.3 e at most, in perchlorates, where our DFT code's match a calculation with all the electrons."}, "notes": ["Sites are numbered by element in the order of the structure's list, and are given only where an element's atoms differ by 0.05 e or more.", "A Bader charge is not an oxidation state: in a salt it's usually smaller, and in an alloy it also counts how the atoms share the space.", "Our own script averages the atoms' charges, and gives any maximum of the density on a bond between two like atoms of a non-metal or metalloid to those atoms."], "caution": "The crystal's structure or ground state is in some doubt; see the notes after the results.", "structure": {"cell": {"a": 4.839, "b": 8.542, "c": 13.46, "alpha": 93.08, "beta": 96.93, "gamma": 92.16}, "sites": [["C", "2i", 0.0512, 0.2528, 0.1142], ["C", "2i", 0.0605, 0.1821, 0.686], ["C", "2i", 0.0584, 0.2261, 0.0102], ["C", "2i", 0.06, 0.1892, 0.788], ["C", "2i", 0.1227, 0.7152, 0.1635], ["C", "2i", 0.121, 0.7289, 0.375], ["C", "2i", 0.1178, 0.7412, 0.4856], ["C", "2i", 0.2648, 0.1672, 0.1585], ["C", "2i", 0.305, 0.6362, 0.3318], ["C", "2i", 0.3105, 0.6296, 0.2281], ["C", "2i", 0.3757, 0.1502, 0.2649], ["H", "2i", 0.0854, 0.6732, 0.8487], ["H", "2i", 0.203, 0.1066, 0.6524], ["H", "2i", 0.2013, 0.1213, 0.8342], ["H", "2i", 0.2639, 0.6365, 0.0369], ["H", "2i", 0.2749, 0.2291, 0.3141], ["H", "2i", 0.3409, 0.0306, 0.2872], ["H", "2i", 0.4502, 0.5675, 0.3764], ["H", "2i", 0.4009, 0.8205, 0.7225], ["H", "2i", 0.4579, 0.9771, 0.9153], ["O", "2i", 0.3251, 0.5337, 0.7474], ["O", "2i", 0.4627, 0.4756, 0.8994], ["N", "2i", 0.1186, 0.7061, 0.0626], ["N", "2i", 0.2588, 0.1299, 0.9909], ["N", "2i", 0.3802, 0.0963, 0.0827], ["N", "2i", 0.4822, 0.4658, 0.8081], ["F", "2i", 0.1449, 0.2641, 0.4895], ["F", "2i", 0.2373, 0.8796, 0.5274], ["F", "2i", 0.2541, 0.6269, 0.5325]], "relaxed_in": "r²SCAN+rVV10", "starting_structure": "a measured one from the Crystallography Open Database"}, "values": {"mean_charges_e": {"C": 0.38, "H": 0.18, "O": -0.52, "N": -0.68, "F": -0.67}, "charges_of_unlike_sites_e": {"C1": -0.03, "C2": -0.02, "C3": 1.0, "C4": -0.01, "C5": 0.55, "C6": 0.03, "C7": 1.83, "C8": 0.44, "C9": 0.02, "C10": 0.31, "C11": 0.0, "H1": 0.13, "H2": 0.09, "H3": 0.11, "H4": 0.52, "H5": 0.06, "H6": 0.03, "H7": 0.14, "H8": 0.05, "H9": 0.5, "N1": -1.35, "N2": -0.76, "N3": -0.88, "N4": 0.29}, "mean_basin_volumes_Å3": {"C": 9.1, "H": 5.4, "O": 14.7, "N": 11.5, "F": 15.8}}, "ground_state": {"method": "r²SCAN+rVV10", "program": "our DFT code", "energy_above_hull_meV_per_atom": 373, "magnetic_order": "none"}, "notes_on_the_results": {"notes": ["The remaining notes are on the crystal's structure and ground state.", "Its volume ends 5% smaller than in the measured structure from which it began. The calculation leaves out thermal and zero-point expansion.", "In our tests on crystals of molecules, so narrow a gap in r²SCAN+rVV10 was typically 25 to 40% narrower than HSE06's, which may itself be too narrow."]}, "run_times": {"this_property": ["Our DFT code, r²SCAN+rVV10 single point with Bader charges (58 atoms, 72 k-points): 26 s on 16 vCPUs (AMD EPYC)."]}}